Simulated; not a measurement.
{"formula": "KCu2H3Se2O10", "space_group": "C2/m", "property": "electric field gradients and quadrupole couplings", "method": {"name": "r²SCAN+U (U = 3 eV on Cu)", "program": "dft", "known_error": "In our tests on 74 crystals, none a known magnet or with a U, 83 quadrupole couplings lay typically 10% from the measured ones, but small ones can be far off, and in four salts with nearly degenerate d orbitals Fe's Mössbauer splittings were mostly 1.6 to 3 times too large."}, "notes": ["The gradients are for atoms at rest. Vzz is the tensor's principal value of largest size. A coupling is the size of eQVzz/h, for the isotope's tabulated quadrupole moment Q (Stone, IAEA, INDC(NDS)-0833, 2021). A site's number counts its element's sites in the structure's order.", "The gradients are those of the magnetic state, whose order, uneven filling of the orbitals or slight distortion can give a site a gradient or an asymmetry that the structure's symmetry forbids. Where it makes a site's atoms differ, the largest is given. An NQR line leaves out the hyperfine field of that order, which would split it.", "Our tests had no ²H. Where water or a CH₃, NH₃ or NH₄ group turns, a measured coupling is an average, and can be far smaller.", "The remaining notes are on the crystal's structure and ground state.", "In our tests on ten oxides and oxychlorides of divalent Cu, the gap in r²SCAN with a U missed measured ones by 0.4 eV on average, and was from 1.0 too narrow to 0.4 too wide.", "r²SCAN+U can choose the wrong magnetic order, or give one to a crystal that really has none."], "caution": "Some of these results are doubtful; see the notes after them.", "structure": {"cell": {"a": 9.112, "b": 6.43, "c": 7.88, "beta": 117.43}, "sites": [["K", "2a", 0, 0, 0], ["Cu", "4f", 0.25, 0.25, 0.5], ["H", "2c", 0, 0, 0.5], ["H", "4i", 0.1958, 0, 0.7069], ["Se", "4i", 0.4227, 0, 0.2121], ["O", "4i", 0.1506, 0, 0.5679], ["O", "4i", 0.3025, 0, 0.9837], ["O", "4i", 0.3126, 0, 0.3296], ["O", "8j", 0.0403, 0.2879, 0.2708]], "relaxed_in": "r²SCAN+U (U = 3 eV on Cu)", "starting_structure": "a calculated one from the Materials Cloud three-dimensional crystals database, as copied in the data set Massive Atomic Diversity"}, "values": {"sites": {"K": {"Vzz_1e21_V_per_m2": -0.9, "asymmetry": 0.33, "isotope": "39K", "quadrupole_coupling_size_MHz": 1.31, "highest_NQR_line_MHz": 0.667}, "Cu": {"Vzz_1e21_V_per_m2": -20.5, "asymmetry": 0.2, "Vzz_axis": "at 86° to its shortest bond (to O)", "isotope": "63Cu", "quadrupole_coupling_size_MHz": 109, "highest_NQR_line_MHz": 54.9}, "H1": {"Vzz_1e21_V_per_m2": -0.2, "asymmetry": 0.9, "isotope": "2H", "quadrupole_coupling_size_MHz": 0.014, "highest_NQR_line_MHz": 0.013}, "H2": {"Vzz_1e21_V_per_m2": 3.71, "asymmetry": 0.03, "isotope": "2H", "quadrupole_coupling_size_MHz": 0.256, "highest_NQR_line_MHz": 0.194}, "Se": {"Vzz_1e21_V_per_m2": -4.39, "asymmetry": 0.87}, "O1": {"Vzz_1e21_V_per_m2": 8.25, "asymmetry": 0.4, "isotope": "17O", "quadrupole_coupling_size_MHz": 5.11, "highest_NQR_line_MHz": 1.49}, "O2": {"Vzz_1e21_V_per_m2": 18.3, "asymmetry": 0.04, "isotope": "17O", "quadrupole_coupling_size_MHz": 11.3, "highest_NQR_line_MHz": 3.4}, "O3": {"Vzz_1e21_V_per_m2": 17.6, "asymmetry": 0.13, "isotope": "17O", "quadrupole_coupling_size_MHz": 10.9, "highest_NQR_line_MHz": 3.25}, "O4": {"Vzz_1e21_V_per_m2": 17.0, "asymmetry": 0.35, "isotope": "17O", "quadrupole_coupling_size_MHz": 10.5, "highest_NQR_line_MHz": 3.09}}}, "ground_state": {"method": "r²SCAN+U", "program": "dft", "energy_above_hull_meV_per_atom": 0, "magnetic_order": "ferromagnetic", "kind_of_order_is_decided_in_this_method": false}, "notes_on_the_results": {"notes": ["By Löwdin's projections, Cu's d orbitals hold 9.22 electrons, and dxy + dx²−y² − (dxz + dyz)/2 − dz² is −0.70, with z along the axis of Vzz. These counts move charge from anions to cations, so they compare only between sites with like neighbours, and to about 0.03 electron. A positive imbalance makes Vzz more positive, but uneven p orbitals, which aren't counted, often outweigh it.", "Where the asymmetry is near 1, Vzz's sign and axis say little.", "The remaining notes are on the crystal's structure and ground state.", "The magnetic order is undecided, since the lowest states are too close to rank with confidence.", "The electrons with a U may settle in several states, and this is the lowest that a search found in this cell."]}, "run_times": {"this_property": ["r²SCAN+U single point with electric field gradients (18 atoms, 192 k-points, spin-polarised): 25 s on 16 vCPUs (AMD EPYC).", "r²SCAN+U single point (18 atoms, 192 k-points, spin-polarised): 36 s on 16 vCPUs (AMD EPYC).", "Together these used 16 vCPU-minutes."]}}